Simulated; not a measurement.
{"formula": "PdSbAs2", "space_group": "C2/m", "property": "relaxed structure and formation energy", "method": {"name": "r²SCAN", "program": "dft", "known_error": "On compounds other than oxides and halides in our tests, it missed measured formation enthalpies by 0.06 eV per atom and volumes by 1.6% on average. Its competing phases and elements may have used any of our builds. Put on one zero, their energies agreed within 0.13 meV per atom in nine of ten, but about one magnetic run in fifty ended in another state."}, "notes": ["A learned potential took the relaxation's first steps, and DFT finished it. No distortion of lower symmetry was looked for, except any that an order of spins or orbitals brings, so the crystal may be unstable against one.", "The values with spin–orbit coupling rest on a further run, with no atom moved. All the others leave it out.", "The hull is built from a list of measured and predicted phases of these elements, in the same method. Most of those were relaxed by a learned potential and then loosely by DFT, which in a few left the potential's cell as it was.", "In our tests the cohesive energies of 22 transition metals missed by 0.4 eV per atom on average, and a compound carries its elements' errors in proportion.", "The states at the Fermi level are averaged over about 0.1 eV.", "The formation energy is relative to fcc Pd (ferromagnetic in r²SCAN, unlike the real metal; the moments lower that metal by about 10 meV per Pd atom), rhombohedral Sb and black As (not its usual form).", "Our list of phases has no other structure of this formula, so none was compared."], "structure": {"cell": {"a": 11.448, "b": 3.627, "c": 4.266, "beta": 109.23}, "sites": [["Pd", "2a", 0, 0, 0], ["Sb", "2d", 0, 0.5, 0.5], ["As", "4i", 0.232, 0, 0.1727]], "relaxed_in": "r²SCAN", "before_relaxation": {"source": "a calculated one from the Alexandria database", "space_group": "C2/m", "cell": {"a": 11.494, "b": 3.706, "c": 4.218, "beta": 108.65}, "sites": [["Pd", "2a", 0, 0, 0], ["Sb", "2d", 0, 0.5, 0.5], ["As", "4i", 0.2317, 0, 0.1777]]}}, "values": {"formation_energy_eV_per_atom": -0.167, "energy_above_hull_meV_per_atom": 92, "cohesive_energy_eV_per_atom": 3.26, "band_gap_eV": 0.0, "states_at_fermi_level_per_eV_per_atom": 0.34, "unenhanced_sommerfeld_coefficient_mJ_per_K2_per_mol_of_atoms": 0.79, "density_g_per_cm3": 7.51, "volume_Å3_per_atom": 20.9, "magnetic_order": "none", "formation_energy_with_spin_orbit_eV_per_atom": -0.164, "band_gap_with_spin_orbit_eV": 0.0, "states_at_fermi_level_with_spin_orbit_per_eV_per_atom": 0.34, "dimensions_of_bonding": 3, "is_polar": false, "nearest_neighbours_Å": {"As–As": 2.46, "Pd–As": 2.51, "Pd–Sb": 2.8}, "neighbours": {"Pd": "2 As at 2.51 Å (180° apart) and 4 Sb at 2.80 Å", "Sb": "4 Pd at 2.80 Å and 2 As at 2.92 Å", "As": "2 As at 2.46 Å, 1 Pd at 2.51 Å and 1 Sb at 2.92 Å"}, "shortest_distances_of_other_pairs_Å": {"Pd–Pd": 3.63, "Sb–Sb": 3.63}, "lowest_mixture_of_other_formulas": [{"formula": "PdAs2", "space_group": "Pa-3", "share_of_atoms": 0.75, "formation_energy_eV_per_atom": -0.345, "structure_is_from": "the Materials Project"}, {"formula": "Sb", "share_of_atoms": 0.25}], "energy_above_that_mixture_meV_per_atom": 92}, "notes_on_the_results": {"notes": ["No lower state came from starting with parallel or opposed spins."]}, "run_times": {"relaxation_and_ground_state": ["The learned potential PET-MAD, first guess at the structure, which DFT may not use (4 atoms): 11 s on 4 vCPUs (AMD EPYC).", "r²SCAN single point, 9 runs: from 7 s (4 atoms, 120 k-points, spin-polarised) to 21 s (8 atoms, 192 k-points, spin-polarised, light settings) on 4 vCPUs (Intel Xeon), summing to 1.8 min.", "r²SCAN single point, 2 runs (8 atoms, spin-polarised, light settings): 8 s (200 k-points) and 10 s (240 k-points) on 16 vCPUs (AMD EPYC).", "r²SCAN relaxation, 2 runs (4 atoms): 9 s (480 k-points, 6 steps) and 27 s (2,560 k-points, 7 steps) on 16 vCPUs (AMD EPYC).", "r²SCAN single point with band energies (4 atoms, 540 k-points, bands at 684 k-points): 9 s on 16 vCPUs (AMD EPYC).", "r²SCAN single point with density of states (4 atoms, 1,944 k-points): 14 s on 16 vCPUs (AMD EPYC).", "r²SCAN+SOC single point with density of states (4 atoms, 1,944 k-points): 35 s on 16 vCPUs (AMD EPYC).", "Together these used 38 vCPU-minutes."]}}